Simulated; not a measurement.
{"formula": "Ba2AgAs3", "space_group": "Fmmm", "property": "electric field gradients and quadrupole couplings", "method": {"name": "r²SCAN+rVV10", "program": "dft", "known_error": "In our tests on 74 crystals, 83 quadrupole couplings of various elements lay typically 10% from the measured ones, and within 25% four times in five, though small ones can be far off."}, "notes": ["The gradients are for atoms at rest. Vzz is the tensor's principal value of largest size. A coupling is the size of eQVzz/h, for the isotope's tabulated quadrupole moment Q (Stone, IAEA, INDC(NDS)-0833, 2021). A site's number counts its element's sites in the structure's order."], "caution": "Some of these results are doubtful; see the notes after them.", "values": {"sites": {"Ba1": {"Vzz_1e21_V_per_m2": 2.52, "asymmetry": 0.58, "isotope": "137Ba", "quadrupole_coupling_size_MHz": 14.4, "highest_NQR_line_MHz": 7.58}, "Ba2": {"Vzz_1e21_V_per_m2": 5.07, "asymmetry": 0.54, "isotope": "137Ba", "quadrupole_coupling_size_MHz": 28.9, "highest_NQR_line_MHz": 15.2}, "Ag": {"Vzz_1e21_V_per_m2": 12.5, "asymmetry": 0.8}, "As1": {"Vzz_1e21_V_per_m2": 32.9, "asymmetry": 0.41, "Vzz_axis": "along b", "isotope": "75As", "quadrupole_coupling_size_MHz": 247, "highest_NQR_line_MHz": 127}, "As2": {"Vzz_1e21_V_per_m2": -25.8, "asymmetry": 0.64, "Vzz_axis": "along a", "isotope": "75As", "quadrupole_coupling_size_MHz": 194, "highest_NQR_line_MHz": 104}}}, "structure": {"cell": {"a": 9.283, "b": 9.672, "c": 15.063}, "sites": [["Ba", "8f", 0.25, 0.25, 0.25], ["Ba", "8g", 0.2357, 0, 0], ["Ag", "8i", 0, 0, 0.3269], ["As", "8i", 0, 0, 0.1592], ["As", "16m", 0, 0.2248, 0.4169]], "relaxed_in": "r²SCAN+rVV10", "starting_structure": "a calculated one from the Alexandria database"}, "ground_state": {"method": "r²SCAN+rVV10", "program": "dft", "energy_above_hull_meV_per_atom": 96, "magnetic_order": "none"}, "notes_on_the_results": {"notes": ["By Löwdin's projections, As1's p orbital along the axis of Vzz holds 0.90 electrons, and the two across it 1.39 each on average; As2's p orbital along the axis of Vzz holds 1.49 electrons, and the two across it 1.09 each on average. These counts move charge from anions to cations, so they compare only between sites with like neighbours, and to about 0.03 electron. In our tests such counts followed large changes of a gradient, but not always those of about 10%.", "At Ba1, Ba2 and Ag, a coarser mesh of k-points may change the gradient by up to a quarter, or by 0.04 × 10²¹ V/m² where it is small."]}, "run_times": {"this_property": ["r²SCAN+rVV10 single point with electric field gradients, 2 runs (12 atoms): 11 s (288 k-points) and 31 s (600 k-points) on 16 vCPUs.", "r²SCAN+rVV10 single point (12 atoms, 288 k-points): 23 s on 16 vCPUs (Intel Xeon).", "Together these used 17 vCPU-minutes."]}}